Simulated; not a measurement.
{"material": "amorphous Si₀.₆Zn₀.₄O₁.₆ on monolayer WSe₂", "family": "amorphous insulators on monolayer channels", "design": {"channel": "WSe2", "host": "Si", "guest": "Zn", "share": 0.4, "nitrogen": 0}, "what": "one cell of amorphous Si₀.₆Zn₀.₄O₁.₆", "formula": "Zn19O75Si28", "method": "Quenched from the melt with the learned potential PET-MAD, which also gave the vibrations, and relaxed with its cell in r²SCAN (our DFT code). The gap with vibrations is from one snapshot, so its difference from the gap at rest is noisy. A gap is at Γ. It passes over one filled level for every 20 anions, and up to as many empty ones that are spread over fewer than ten atoms. The optical permittivity is from r²SCAN in VASP.", "check_against_measurements": {"summary": "This method failed its check, against 20 barriers for holes by photoemission on MoS₂ and WS₂ of one or more layers. A change of insulator was 1.31 eV off (root mean square), where 0.5 was allowed and predicting no change gives 1.28. The values were 1.0 eV off, and the worst, one each of TiO₂ and ZnO, 2.5 eV. Three changes of channel on silica were 0.95 eV off, against 0.57. Six conduction edges by internal photoemission were from 0.4 eV too low to 1.4 eV too high. These figures are from before hydrogen was tethered to the anions in the melt. The channel's gap, which the barrier for electrons subtracts, is unchecked, as are the density, the permittivity and the bonds.", "properties": {}}, "caveats": ["By our own rule, a cell is partly crystallised if its cations' strongest Bragg peak is over half a perfect crystal's. Glassy ones have 0.15 to 0.4 of it, and some lie between.", "The hybrid's gaps of these glasses can miss those of real films by about 2 eV either way. Silica's is 9.9 eV against a measured 8.9 (Afanas'ev and Stesmans, 2000)."], "quench_ps": 13.8, "partly_crystallised": false, "density_g_cm3": 3.075, "optical_permittivity_zz": 2.468, "gap_ev": {"r2scan": 3.664, "hse06": 4.968, "dielectric_dependent_pbe0": 7.325, "dielectric_dependent_pbe0_with_vibrations": 7.092}, "cations": {"Si": {"anions_around": 4.0, "median_bond_angstrom": 1.623}, "Zn": {"anions_around": 3.789, "median_bond_angstrom": 1.954}}, "largest_force_left_ev_angstrom": 0.046, "structure_from_learned_potential": {"lattice_angstrom": [[12.201, 0.0, 0.0], [0.0, 12.201, 0.0], [0.0, 0.0, 12.201]], "sites_fractional": [["Si", 0.1666, 0.3264, 0.7553], ["O", 0.7633, 0.016, 0.4389], ["O", 0.5057, 0.5329, 0.5265], ["O", 0.1651, 0.6654, 0.7885], ["Zn", 0.2889, 0.7384, 0.8751], ["Si", 0.2866, 0.5123, 0.3231], ["O", 0.9987, 0.011, 0.7545], ["Zn", 0.8799, 0.9228, 0.3921], ["Zn", 0.5468, 0.5877, 0.1816], ["Si", 0.3747, 0.5404, 0.5471], ["Zn", 0.213, 0.5857, 0.0791], ["O", 0.4104, 0.6391, 0.8544], ["O", 0.7902, 0.3208, 0.629], ["O", 0.3998, 0.991, 0.262], ["O", 0.2041, 0.9337, 0.1753], ["Si", 0.7601, 0.5629, 0.0024], ["Si", 0.7167, 0.0123, 0.5629], ["O", 0.1453, 0.225, 0.3029], ["Si", 0.5835, 0.4036, 0.0081], ["Zn", 0.2241, 0.7349, 0.4255], ["O", 0.8129, 0.9663, 0.6435], ["Zn", 0.0252, 0.7072, 0.8393], ["O", 0.3306, 0.9988, 0.6029], ["O", 0.3199, 0.8013, 0.309], ["O", 0.9789, 0.0227, 0.3166], ["O", 0.5932, 0.0865, 0.2799], ["O", 0.9643, 0.5773, 0.3315], ["O", 0.987, 0.1797, 0.1618], ["O", 0.5311, 0.3937, 0.8803], ["O", 0.1847, 0.2954, 0.8828], ["O", 0.4183, 0.2074, 0.285], ["O", 0.0501, 0.2798, 0.7087], ["O", 0.5042, 0.4947, 0.0603], ["Zn", 0.1013, 0.1013, 0.3775], ["O", 0.8842, 0.7161, 0.7749], ["O", 0.3172, 0.5891, 0.4332], ["O", 0.5352, 0.3429, 0.4181], ["O", 0.9218, 0.4239, 0.5201], ["O", 0.0989, 0.7458, 0.3377], ["Si", 0.5804, 0.8141, 0.5954], ["Zn", 0.7143, 0.6336, 0.5531], ["O", 0.8081, 0.9537, 0.8576], ["O", 0.6328, 0.7431, 0.4987], ["Zn", 0.7539, 0.8014, 0.8354], ["Si", 0.0731, 0.2705, 0.2038], ["Si", 0.0489, 0.5015, 0.2527], ["O", 0.2312, 0.9845, 0.3883], ["Si", 0.7397, 0.2133, 0.6901], ["Si", 0.47, 0.0976, 0.2334], ["Zn", 0.3625, 0.7342, 0.1704], ["O", 0.3173, 0.6087, 0.6448], ["O", 0.6165, 0.7902, 0.9329], ["O", 0.7461, 0.5865, 0.8719], ["O", 0.446, 0.8062, 0.5978], ["Si", 0.1893, 0.5824, 0.6869], ["O", 0.3432, 0.2657, 0.0299], ["O", 0.4681, 0.1018, 0.0987], ["Si", 0.801, 0.3703, 0.4994], ["Si", 0.6271, 0.7678, 0.0624], ["O", 0.046, 0.7348, 0.9976], ["O", 0.3209, 0.5761, 0.2139], ["O", 0.6836, 0.137, 0.5982], ["O", 0.606, 0.9432, 0.5762], ["Si", 0.3579, 0.2936, 0.611], ["Si", 0.4159, 0.293, 0.3842], ["O", 0.9517, 0.9744, 0.1011], ["Si", 0.2319, 0.3331, 0.0023], ["Si", 0.226, 0.9779, 0.5221], ["O", 0.5623, 0.2838, 0.0599], ["O", 0.4791, 0.1848, 0.8883], ["O", 0.1818, 0.4559, 0.7337], ["O", 0.5743, 0.5351, 0.3183], ["Zn", 0.0633, 0.1234, 0.6749], ["O", 0.0779, 0.5651, 0.145], ["Zn", 0.6779, 0.9875, 0.2003], ["O", 0.6282, 0.7744, 0.715], ["Si", 0.8683, 0.0161, 0.7572], ["Si", 0.5785, 0.4696, 0.428], ["O", 0.1236, 0.0601, 0.5409], ["Zn", 0.0206, 0.5364, 0.4819], ["Zn", 0.8396, 0.9252, 0.0124], ["O", 0.1127, 0.6005, 0.5817], ["O", 0.2538, 0.2538, 0.6823], ["Si", 0.5282, 0.2789, 0.8073], ["O", 0.6834, 0.6429, 0.0798], ["Si", 0.4602, 0.2065, 0.0194], ["Si", 0.9743, 0.7166, 0.3141], ["O", 0.6535, 0.2531, 0.7805], ["Si", 0.93, 0.7022, 0.0596], ["O", 0.1463, 0.3114, 0.0988], ["Si", 0.8391, 0.5888, 0.7713], ["O", 0.5159, 0.7411, 0.1328], ["O", 0.6945, 0.8708, 0.1126], ["O", 0.8853, 0.5749, 0.0441], ["O", 0.9389, 0.74, 0.1868], ["Si", 0.3392, 0.8682, 0.6463], ["O", 0.3725, 0.2294, 0.4952], ["O", 0.3189, 0.8526, 0.7718], ["Zn", 0.3999, 0.5197, 0.9422], ["O", 0.7102, 0.4392, 0.0195], ["O", 0.2632, 0.4621, 0.9914], ["O", 0.7912, 0.2783, 0.4106], ["O", 0.2312, 0.8419, 0.5544], ["Zn", 0.5293, 0.7208, 0.8213], ["O", 0.3342, 0.4168, 0.5691], ["O", 0.345, 0.3959, 0.3407], ["O", 0.155, 0.4937, 0.3377], ["Si", 0.2854, 0.9254, 0.2768], ["O", 0.8013, 0.0841, 0.2156], ["O", 0.8881, 0.7728, 0.3958], ["Si", 0.9324, 0.0634, 0.1949], ["O", 0.7817, 0.5584, 0.6587], ["O", 0.8356, 0.1482, 0.753], ["O", 0.4619, 0.2921, 0.6941], ["Zn", 0.9392, 0.3959, 0.6833], ["O", 0.0021, 0.3794, 0.2402], ["Zn", 0.7363, 0.1531, 0.3469], ["Zn", 0.1399, 0.8277, 0.0881], ["O", 0.9391, 0.505, 0.7917], ["O", 0.2673, 0.731, 0.0381], ["O", 0.8397, 0.7699, 0.991], ["O", 0.7041, 0.4648, 0.4785]]}, "structure_after_r2scan": {"lattice_angstrom": [[12.313, 0.02, -0.042], [0.02, 12.374, -0.207], [-0.042, -0.207, 11.447]], "sites_fractional": [["Si", 0.1688, 0.3286, 0.7502], ["O", 0.7574, 0.9711, 0.4269], ["O", 0.5064, 0.5375, 0.5359], ["O", 0.1621, 0.6668, 0.7972], ["Zn", 0.2853, 0.7351, 0.8881], ["Si", 0.2891, 0.5155, 0.3079], ["O", 0.9916, 0.0053, 0.7779], ["Zn", 0.9057, 0.9161, 0.4128], ["Zn", 0.553, 0.5879, 0.1909], ["Si", 0.3759, 0.5439, 0.5466], ["Zn", 0.1838, 0.6027, 0.0771], ["O", 0.4115, 0.6428, 0.8892], ["O", 0.7983, 0.3062, 0.6321], ["O", 0.4094, 0.9966, 0.2629], ["O", 0.2057, 0.9547, 0.1831], ["Si", 0.7487, 0.5643, 0.9724], ["Si", 0.7163, 0.9982, 0.5594], ["O", 0.1452, 0.2297, 0.3258], ["Si", 0.581, 0.3985, 0.9964], ["Zn", 0.2217, 0.7354, 0.4212], ["O", 0.8157, 0.9589, 0.6444], ["Zn", 0.0236, 0.7169, 0.8416], ["O", 0.3367, 0.9946, 0.629], ["O", 0.3187, 0.8144, 0.315], ["O", 0.9884, 0.0216, 0.3395], ["O", 0.6037, 0.0817, 0.2681], ["O", 0.9683, 0.5731, 0.3487], ["O", 0.9955, 0.1661, 0.1719], ["O", 0.5217, 0.3915, 0.8656], ["O", 0.1944, 0.2943, 0.8814], ["O", 0.4387, 0.2133, 0.2566], ["O", 0.0509, 0.2754, 0.7148], ["O", 0.5078, 0.4794, 0.0752], ["Zn", 0.1126, 0.1064, 0.4002], ["O", 0.8859, 0.7312, 0.7721], ["O", 0.3225, 0.5935, 0.4259], ["O", 0.5323, 0.3535, 0.4092], ["O", 0.9229, 0.4069, 0.5137], ["O", 0.0944, 0.7507, 0.3264], ["Si", 0.5795, 0.8126, 0.5863], ["Zn", 0.7682, 0.6992, 0.4964], ["O", 0.7967, 0.9569, 0.876], ["O", 0.6368, 0.7608, 0.4729], ["Zn", 0.7415, 0.8065, 0.8405], ["Si", 0.0751, 0.2649, 0.2159], ["Si", 0.0461, 0.4931, 0.2599], ["O", 0.2452, 0.9982, 0.4057], ["Si", 0.741, 0.2029, 0.6885], ["Si", 0.4813, 0.0942, 0.2178], ["Zn", 0.3579, 0.7411, 0.1666], ["O", 0.314, 0.6078, 0.6525], ["O", 0.6038, 0.8083, 0.9401], ["O", 0.7421, 0.5913, 0.8326], ["O", 0.4467, 0.8042, 0.5753], ["Si", 0.185, 0.5827, 0.6871], ["O", 0.3513, 0.2751, 0.0365], ["O", 0.4709, 0.0945, 0.0754], ["Si", 0.8021, 0.3567, 0.4951], ["Si", 0.6199, 0.7678, 0.0707], ["O", 0.0319, 0.734, 0.0096], ["O", 0.316, 0.5875, 0.1988], ["O", 0.6981, 0.1269, 0.5806], ["O", 0.6028, 0.9433, 0.5887], ["Si", 0.3535, 0.2995, 0.5888], ["Si", 0.4202, 0.3021, 0.3583], ["O", 0.9758, 0.9507, 0.1118], ["Si", 0.236, 0.3347, 0.011], ["Si", 0.2306, 0.9789, 0.5442], ["O", 0.5699, 0.2764, 0.0427], ["O", 0.4619, 0.1865, 0.866], ["O", 0.1733, 0.4571, 0.7306], ["O", 0.6062, 0.5432, 0.3297], ["Zn", 0.0539, 0.1203, 0.7051], ["O", 0.0558, 0.5563, 0.1433], ["Zn", 0.6861, 0.9469, 0.2763], ["O", 0.6207, 0.767, 0.7105], ["Si", 0.8622, 0.0113, 0.7725], ["Si", 0.5869, 0.4721, 0.4391], ["O", 0.1254, 0.0536, 0.5683], ["Zn", 0.9739, 0.5527, 0.5283], ["Zn", 0.8247, 0.9273, 0.0459], ["O", 0.1107, 0.6058, 0.5754], ["O", 0.2524, 0.2614, 0.665], ["Si", 0.5206, 0.2767, 0.7891], ["O", 0.6708, 0.6407, 0.0578], ["Si", 0.4598, 0.2059, 0.0076], ["Si", 0.9738, 0.7046, 0.321], ["O", 0.6452, 0.2421, 0.7724], ["Si", 0.9131, 0.7002, 0.0598], ["O", 0.15, 0.2995, 0.1066], ["Si", 0.846, 0.6077, 0.741], ["O", 0.5122, 0.7348, 0.145], ["O", 0.6898, 0.8577, 0.1454], ["O", 0.8715, 0.5778, 0.0213], ["O", 0.9097, 0.7257, 0.2002], ["Si", 0.3511, 0.8624, 0.6502], ["O", 0.3642, 0.2363, 0.4642], ["O", 0.3576, 0.8322, 0.7827], ["Zn", 0.3899, 0.5267, 0.9786], ["O", 0.7046, 0.4413, 0.9877], ["O", 0.252, 0.4642, 0.0054], ["O", 0.7924, 0.2673, 0.394], ["O", 0.2339, 0.8432, 0.5663], ["Zn", 0.5078, 0.7388, 0.8244], ["O", 0.3315, 0.4224, 0.5543], ["O", 0.3539, 0.4025, 0.306], ["O", 0.163, 0.4892, 0.3271], ["Si", 0.2929, 0.9386, 0.283], ["O", 0.815, 0.0536, 0.2027], ["O", 0.8987, 0.7641, 0.4235], ["Si", 0.9487, 0.0489, 0.2042], ["O", 0.8286, 0.6036, 0.5995], ["O", 0.8317, 0.1414, 0.7637], ["O", 0.4635, 0.2907, 0.6649], ["Zn", 0.9401, 0.3818, 0.6876], ["O", 0.9996, 0.3717, 0.2478], ["Zn", 0.7354, 0.1644, 0.2965], ["Zn", 0.1147, 0.8521, 0.1042], ["O", 0.9373, 0.5177, 0.7657], ["O", 0.2417, 0.7471, 0.0501], ["O", 0.8265, 0.7763, 0.9961], ["O", 0.703, 0.4439, 0.4987]]}, "run_times": ["r²SCAN and HSE06 on the channel in our DFT code, 2 runs (3 to 12 atoms): 24 to 45 s each on 16 vCPUs (AMD EPYC, Intel Xeon).", "melt, quench and vibrations of the glass with PET-MAD, 6 runs (122 atoms): 2,697 to 2,878 s each on 4 vCPUs (AMD EPYC).", "r²SCAN relaxation of the glass in our DFT code, 6 runs (122 atoms): 126 to 571 s each on 16 vCPUs (AMD EPYC).", "levels of the glass in our DFT code, once with HSE06 and twice with dielectric-dependent PBE0, 6 runs (122 atoms): 327 to 567 s each on 16 vCPUs (AMD EPYC, Intel Xeon).", "melt and quench of the film with PET-MAD, 16 runs (155 atoms): 1,751 to 3,048 s each on 4 vCPUs (AMD EPYC).", "relaxation of the sheet on the film with PET-MAD and D3, 16 runs (191 atoms): 225 to 1,065 s each on 4 vCPUs (AMD EPYC).", "r²SCAN+rVV10 relaxation of the stack in our DFT code, 16 runs (191 atoms): 89 to 260 s each on 16 vCPUs (AMD EPYC, Intel Xeon)."]}